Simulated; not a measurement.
{"material": "amorphous SiO₂/largely crystalline HfO₂ with an oxide layer of 50% Lu and 50% P", "family": "dipole layers between amorphous silica and largely crystalline hafnia", "design": {"dopant": "P", "codopant": "Lu", "share": 50}, "added_cations_1e14_per_cm2": {"Lu": 3.63, "P": 3.63}, "method": "Learned potentials made this structure. NEP89 quenched the two films, and PET-MAD relaxed them, and then, with every mass set to 25 u, melted the middle of the stack at 5000 K, held it at 3200 K for 4.5 ps, cooled it to 1400 K in 9 ps and then to 100 K, and relaxed it. r²SCAN at 500 eV (PAW, Γ point, dipole correction) then relaxed it for up to 12 steps, towards 0.12 eV/Å. Atoms tagged 0 stayed where the potentials put them, and those tagged 2 moved as one body. The undoped stacks' and crystalline oxides' values were calculated beforehand in the DFT code, with the same PAW files. A threshold shift is the vacuum step of a blank, which is the same stack with a layer of HfO₂, less this stack's. In trials with P alone, no chain of bonds joined the silica to the hafnia in 3 of 16 cells. The shift of such a cell is that of two separate faces with the oxide between them, and not of a bonded gate stack.", "check_against_measurements": "This method missed its check: for six elements, differences between mean shifts were 0.32 V off, where 0.25 was allowed and predicting no change gives 0.44. That supports a large change's direction, and not its size. The other quantities are unchecked. No measured shift was compared for Lu. No measured shift was compared for P.", "limits": "There is no silicon channel, gate metal or fixed charge, and the layer was put at the interface by hand. The potentials have no explicit long-range electrostatics. PET-MAD's energies favour large dipoles more than r²SCAN's do, so it probably exaggerates differences between layers. The slab's free faces can set its gap. The melt's height is fixed by an assumed volume for each oxide, which the added thickness mostly repeats.", "note": "This is one small glass. Its step scatters from glass to glass by 0.6 to 1.2 V, depending on the layer, so only the mean of many is a prediction. A state's shares are as the DFT code divides it among the atoms, and another division would give other shares.", "zero_of_the_shifts": "The blank only adds HfO₂ to HfO₂, which should shift nothing, yet its vacuum step lies 0.26 ± 0.05 V from that of the stack with no layer, for an unknown cause. So the zero of these shifts is unsure by about that much, and those from the blank were mostly more negative than the measured ones.", "threshold_shift_of_all_cells_V": {"mean": -0.295, "standard_error": 0.094, "cells": 126, "mean_from_the_stack_with_no_layer": -0.034}, "r2SCAN": {"vacuum_step_hafnia_less_silica_eV": -0.044, "slab_gap_eV": 4.069, "highest_filled_state_shares": {"Si": 0.0, "O": 0.95, "Hf": 0.05, "Lu": 0.0, "P": 0.0}, "lowest_empty_state_shares": {"Si": 0.3, "O": 0.67, "Hf": 0.02, "Lu": 0.01, "P": 0.0}, "threshold_shift_V": -1.931, "largest_force_left_eV_per_angstrom": 0.084, "dopants": {"Lu": {"effective_coordination_number": 5.39, "oxygen_bond_angstrom": 2.221, "share_of_its_oxygens_on_Si": 0.5, "share_of_its_oxygens_on_Hf": 0.56}, "P": {"effective_coordination_number": 3.97, "oxygen_bond_angstrom": 1.539, "share_of_its_oxygens_on_Si": 0.0, "share_of_its_oxygens_on_Hf": 0.75}}, "Si_O_Si_bridges": 42, "oxygens_on_one_Si": 12, "O_O_bonds": 0}, "structure_from_the_learned_potentials": {"cell_angstrom": [10.5, 10.5, 30.0], "elements": "Si Si O O O Si O Si Si O O Si O O Si O O O O O O Si O O Si Si Si Si O O O Si O O O O Si O Si O O O O O Si O O O Si O O Si O Si O O Si O O O Si O Si O O O O O Si O Si O O O O Hf O Hf O Hf O O Hf O Hf Hf O O Hf O O O Hf O Hf O Hf O O O Hf O Hf O Hf Hf O Hf O O O O O O O O O O O O Hf O O O O Hf Hf O O Hf O O O Hf Hf Hf O Hf O O Hf O O O O Lu O P Lu O O Lu O O O O P O O O P P O O Lu O O O", "tags": "011011000100011110110110101111011001110111111100100100111010000011000100212111112222122221121212211111221112212111212121221212121222212221112211111111111111111111111111", "positions_angstrom": [[5.265, 9.789, 6.362], [7.399, 5.842, 9.312], [3.787, 5.027, 16.331], [4.364, 3.748, 6.767], [8.359, 5.153, 10.456], [3.136, 5.675, 12.434], [2.082, 4.79, 7.418], [4.171, 7.804, 8.376], [0.012, 1.104, 7.089], [2.508, 10.004, 12.75], [4.382, 6.175, 8.095], [0.307, 8.926, 6.098], [2.952, 1.602, 7.572], [0.35, 4.068, 13.605], [9.782, 7.672, 11.485], [10.156, 6.158, 11.978], [6.553, 0.093, 15.462], [5.263, 8.869, 7.74], [10.021, 3.579, 11.314], [8.837, 2.401, 13.698], [6.665, 4.502, 8.888], [5.162, 7.223, 10.943], [1.8, 2.945, 9.278], [0.81, 10.486, 6.201], [0.009, 2.456, 13.831], [8.231, 9.89, 6.335], [1.71, 8.563, 13.084], [7.168, 7.465, 13.093], [3.506, 2.392, 15.004], [0.954, 1.577, 12.722], [0.596, 0.721, 8.587], [6.743, 4.225, 17.266], [1.904, 4.966, 11.639], [3.448, 6.298, 5.726], [4.139, 8.991, 5.436], [5.804, 7.86, 12.281], [2.346, 0.985, 12.012], [8.256, 2.687, 9.406], [2.056, 1.378, 8.905], [2.614, 7.157, 12.985], [9.472, 8.001, 9.923], [1.081, 8.814, 14.551], [6.436, 6.91, 9.996], [5.841, 2.929, 13.784], [9.262, 3.876, 9.908], [3.557, 1.983, 12.468], [1.498, 8.148, 5.307], [10.365, 4.466, 8.894], [0.393, 4.735, 12.13], [6.758, 9.815, 5.676], [2.825, 8.132, 7.517], [6.573, 3.033, 9.542], [8.307, 6.558, 8.187], [2.994, 7.885, 5.91], [4.168, 8.085, 9.976], [2.465, 0.767, 10.381], [4.191, 2.962, 13.645], [8.932, 0.849, 6.726], [0.566, 8.542, 11.923], [9.318, 9.075, 5.409], [3.603, 5.219, 6.987], [0.397, 2.699, 6.979], [4.455, 2.186, 7.374], [5.073, 0.924, 6.537], [6.332, 3.048, 11.101], [3.718, 4.533, 13.432], [5.297, 2.321, 8.773], [10.45, 8.149, 7.516], [1.056, 3.74, 8.088], [4.347, 5.912, 11.383], [9.045, 8.014, 8.346], [8.076, 9.159, 7.768], [2.091, 5.654, 24.633], [7.129, 3.771, 18.737], [9.086, 5.654, 24.63], [0.404, 8.218, 16.558], [5.762, 3.065, 16.66], [5.134, 7.374, 18.16], [3.24, 6.183, 18.441], [5.58, 10.343, 19.337], [9.08, 2.844, 24.689], [2.085, 0.403, 24.639], [0.337, 1.695, 24.267], [0.341, 0.442, 22.684], [7.233, 2.974, 20.532], [9.093, 9.533, 23.17], [9.091, 0.405, 24.641], [0.337, 3.168, 22.881], [3.838, 6.943, 24.266], [5.368, 8.539, 16.496], [5.843, 1.577, 20.357], [5.588, 8.093, 24.693], [7.182, 7.722, 20.647], [5.584, 0.403, 24.626], [2.317, 10.093, 18.699], [7.346, 0.436, 22.683], [2.089, 4.281, 23.162], [9.052, 8.668, 21.001], [8.935, 4.372, 20.96], [2.273, 7.32, 21.026], [3.714, 2.954, 17.01], [5.869, 9.287, 21.057], [9.084, 4.279, 23.164], [7.324, 5.69, 22.684], [0.446, 7.911, 20.487], [3.884, 2.584, 20.552], [9.275, 9.579, 16.901], [5.581, 4.283, 23.166], [2.091, 2.846, 24.69], [0.756, 8.34, 18.582], [2.088, 8.096, 24.692], [4.132, 10.134, 15.041], [3.944, 8.882, 18.828], [2.557, 4.206, 21.04], [7.343, 8.414, 22.881], [8.796, 1.767, 20.747], [5.584, 5.651, 24.644], [1.334, 9.869, 20.581], [3.826, 0.434, 22.678], [8.334, 6.299, 19.545], [5.589, 9.525, 23.163], [5.581, 2.844, 24.69], [5.364, 6.628, 20.115], [3.839, 8.41, 22.873], [10.165, 0.586, 18.641], [3.833, 1.694, 24.26], [3.49, 5.905, 20.606], [3.835, 3.158, 22.865], [5.466, 3.976, 21.133], [7.338, 6.943, 24.268], [0.341, 8.414, 22.871], [0.343, 5.691, 22.679], [7.331, 3.164, 22.871], [0.098, 1.09, 20.667], [0.341, 6.947, 24.262], [2.09, 9.532, 23.164], [3.843, 5.687, 22.682], [7.729, 6.326, 15.597], [4.111, 3.467, 18.87], [1.334, 2.221, 19.774], [7.334, 1.697, 24.262], [9.093, 8.094, 24.693], [6.671, 8.429, 18.848], [3.674, 0.728, 19.706], [4.951, 0.382, 17.321], [7.443, 3.79, 12.65], [6.361, 5.861, 17.163], [5.256, 10.02, 16.045], [2.185, 0.47, 15.254], [8.425, 8.051, 12.266], [7.396, 5.822, 13.43], [0.38, 2.638, 17.722], [7.607, 0.256, 18.544], [9.68, 4.262, 18.557], [9.447, 6.879, 16.104], [1.735, 6.591, 16.477], [9.423, 5.207, 19.72], [7.147, 7.954, 14.606], [0.517, 1.976, 15.276], [8.855, 1.599, 16.88], [2.599, 5.553, 17.138], [8.883, 0.296, 17.74], [1.878, 9.614, 16.797], [0.225, 5.941, 20.015], [7.312, 2.026, 15.372], [1.867, 4.218, 17.435], [2.314, 1.504, 17.331], [7.835, 4.246, 16.004]]}, "structure_after_r2SCAN": {"cell_angstrom": [10.5, 10.5, 30.0], "elements": "Si Si O O O Si O Si Si O O Si O O Si O O O O O O Si O O Si Si Si Si O O O Si O O O O Si O Si O O O O O Si O O O Si O O Si O Si O O Si O O O Si O Si O O O O O Si O Si O O O O Hf O Hf O Hf O O Hf O Hf Hf O O Hf O O O Hf O Hf O Hf O O O Hf O Hf O Hf Hf O Hf O O O O O O O O O O O O Hf O O O O Hf Hf O O Hf O O O Hf Hf Hf O Hf O O Hf O O O O Lu O P Lu O O Lu O O O O P O O O P P O O Lu O O O", "tags": "011011000100011110110110101111011001110111111100100100111010000011000100212111112222122221121212211111221112212111212121221212121222212221112211111111111111111111111111", "positions_angstrom": [[5.265, 9.789, 6.362], [7.405, 5.838, 9.313], [3.917, 4.937, 16.267], [4.364, 3.748, 6.767], [8.37, 5.148, 10.446], [3.173, 5.62, 12.377], [2.082, 4.79, 7.418], [4.171, 7.804, 8.376], [0.012, 1.104, 7.089], [2.564, 9.958, 12.686], [4.382, 6.175, 8.095], [0.307, 8.926, 6.098], [2.952, 1.602, 7.572], [0.395, 4.033, 13.568], [9.815, 7.648, 11.466], [10.196, 6.129, 11.944], [6.646, -0.018, 15.386], [5.263, 8.869, 7.74], [10.03, 3.556, 11.289], [8.925, 2.322, 13.658], [6.665, 4.502, 8.888], [5.182, 7.207, 10.942], [1.8, 2.942, 9.273], [0.81, 10.486, 6.201], [0.084, 2.413, 13.802], [8.231, 9.89, 6.335], [1.769, 8.52, 13.033], [7.218, 7.401, 13.086], [3.568, 2.341, 14.946], [1.019, 1.552, 12.675], [0.596, 0.721, 8.587], [6.857, 4.13, 17.199], [1.933, 4.914, 11.586], [3.448, 6.298, 5.726], [4.139, 8.991, 5.436], [5.831, 7.792, 12.299], [2.41, 0.95, 11.984], [8.266, 2.687, 9.356], [2.056, 1.378, 8.905], [2.664, 7.111, 12.912], [9.491, 8.001, 9.909], [1.164, 8.764, 14.501], [6.451, 6.919, 9.979], [5.9, 2.875, 13.746], [9.261, 3.868, 9.897], [3.634, 1.937, 12.411], [1.498, 8.148, 5.307], [10.365, 4.466, 8.894], [0.424, 4.704, 12.1], [6.758, 9.815, 5.676], [2.825, 8.132, 7.517], [6.589, 3.025, 9.527], [8.307, 6.558, 8.187], [2.994, 7.885, 5.91], [4.186, 8.082, 9.976], [2.501, 0.748, 10.347], [4.255, 2.914, 13.598], [8.932, 0.849, 6.726], [0.605, 8.51, 11.889], [9.318, 9.075, 5.409], [3.603, 5.219, 6.987], [0.397, 2.699, 6.979], [4.455, 2.186, 7.374], [5.073, 0.924, 6.537], [6.379, 3.017, 11.085], [3.773, 4.481, 13.365], [5.297, 2.321, 8.773], [10.45, 8.149, 7.516], [1.056, 3.74, 8.088], [4.37, 5.871, 11.309], [9.045, 8.014, 8.346], [8.076, 9.159, 7.768], [2.209, 5.566, 24.553], [7.241, 3.648, 18.657], [9.204, 5.566, 24.55], [0.532, 8.119, 16.536], [5.869, 2.972, 16.594], [5.24, 7.287, 18.093], [3.349, 6.086, 18.371], [5.696, 10.256, 19.282], [9.198, 2.756, 24.609], [2.203, 0.315, 24.559], [0.456, 1.607, 24.187], [0.46, 0.354, 22.604], [7.354, 2.883, 20.472], [9.211, 9.445, 23.09], [9.209, 0.317, 24.561], [0.455, 3.08, 22.801], [3.957, 6.856, 24.185], [5.42, 8.447, 16.412], [5.963, 1.489, 20.294], [5.706, 8.006, 24.612], [7.3, 7.627, 20.567], [5.702, 0.315, 24.546], [2.452, 10.003, 18.646], [7.464, 0.348, 22.603], [2.207, 4.193, 23.082], [9.171, 8.566, 20.92], [9.052, 4.281, 20.878], [2.394, 7.205, 20.957], [3.827, 2.859, 16.965], [5.985, 9.196, 20.977], [9.202, 4.191, 23.084], [7.442, 5.602, 22.603], [0.574, 7.808, 20.441], [4.019, 2.497, 20.498], [9.379, 9.462, 16.852], [5.7, 4.195, 23.086], [2.209, 2.758, 24.61], [0.872, 8.222, 18.523], [2.207, 8.008, 24.611], [4.22, 10.084, 14.966], [4.058, 8.791, 18.764], [2.674, 4.111, 20.967], [7.461, 8.326, 22.8], [8.912, 1.67, 20.68], [5.702, 5.564, 24.564], [1.464, 9.77, 20.511], [3.944, 0.346, 22.598], [8.393, 6.176, 19.452], [5.707, 9.437, 23.082], [5.699, 2.756, 24.61], [5.481, 6.547, 20.043], [3.958, 8.322, 22.792], [10.265, 0.489, 18.573], [3.952, 1.606, 24.179], [3.622, 5.802, 20.533], [3.954, 3.07, 22.785], [5.584, 3.9, 21.051], [7.456, 6.855, 24.187], [0.46, 8.326, 22.79], [0.461, 5.603, 22.598], [7.449, 3.076, 22.791], [0.207, 0.988, 20.594], [0.459, 6.859, 24.181], [2.208, 9.444, 23.084], [3.961, 5.599, 22.601], [7.861, 6.233, 15.564], [4.218, 3.383, 18.81], [1.435, 2.114, 19.697], [7.452, 1.609, 24.181], [9.212, 8.006, 24.613], [6.782, 8.332, 18.761], [3.799, 0.652, 19.629], [5.049, 0.292, 17.251], [7.512, 3.728, 12.64], [6.486, 5.762, 17.111], [5.34, 9.93, 15.974], [2.266, 0.392, 15.211], [8.448, 8.011, 12.233], [7.454, 5.76, 13.375], [0.485, 2.546, 17.649], [7.716, 0.15, 18.488], [9.78, 4.171, 18.471], [9.59, 6.762, 16.029], [1.872, 6.504, 16.394], [9.508, 5.117, 19.631], [7.269, 7.869, 14.601], [0.614, 1.945, 15.237], [8.951, 1.477, 16.804], [2.723, 5.46, 17.065], [8.989, 0.184, 17.68], [1.987, 9.525, 16.746], [0.295, 5.869, 19.923], [7.403, 1.92, 15.319], [1.977, 4.133, 17.356], [2.422, 1.417, 17.259], [7.942, 4.138, 15.925]]}, "run_times": ["melt and quench of 2 cells with the learned potential PET-MAD, 64 runs (168 atoms): 2,691 to 5,800 s each on 4 vCPUs (AMD EPYC, Intel Xeon).", "r²SCAN relaxation, 128 runs (168 atoms): 142 to 1,393 s each on 16 vCPUs (AMD EPYC, Intel Xeon).", "HSE06 single point, 4 runs (168 atoms): 432 to 876 s each on 16 vCPUs (AMD EPYC, Intel Xeon)."]}